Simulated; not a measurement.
{"material": "amorphous Ho₀.₉Ge₀.₁O₁.₅₅ on monolayer WSe₂", "family": "amorphous insulators on monolayer channels", "design": {"channel": "WSe2", "host": "Ho", "guest": "Ge", "share": 0.1, "nitrogen": 0}, "what": "one periodic stack of partly crystallised Ho₀.₉Ge₀.₁O₁.₅₅ and monolayer WSe₂, with two interfaces", "formula": "Ho42W12Ge5H8O77Se24", "method": "A stack is periodic, with one perfect trigonal prismatic sheet of 12 formula units between the two faces of a film of the insulator. The film was melted and quenched alone by the learned potential PET-MAD, with every mass set to 25 u, and four hydrogens on each face, which extra anions balance (two H₂O in an oxide). Restraints kept it within 21 Å, the anions apart, and each hydrogen on an anion near its face. That potential, with D3's dispersion, laid the sheet on the film and set the stack's height. Then r²SCAN+rVV10 relaxed its atoms for up to about eight steps at Γ, and r²SCAN at one other k-point lined up the sheet and the film's middle by the potentials at their atoms. The insulator's edges are medians over 6 cells of the glass alone, which PET-MAD quenched and r²SCAN relaxed. They are from PBE0 with 1/ε∞ of exact exchange, in one snapshot of PET-MAD's zero-point and 300 K vibrations. The sheet is cut from the 2H crystal, as r²SCAN+rVV10 relaxes that. Its edges are the free sheet's in HSE06, each moved as spin–orbit coupling moves r²SCAN's. The code is our DFT code, but for the crystal, the spin–orbit shifts and the glass's ε∞, which are VASP's.", "check_against_measurements": {"summary": "This method failed its check, against 20 barriers for holes by photoemission on MoS₂ and WS₂ of one or more layers. A change of insulator was 1.31 eV off (root mean square), where 0.5 was allowed and predicting no change gives 1.28. The values were 1.0 eV off, and the worst, one each of TiO₂ and ZnO, 2.5 eV. Three changes of channel on silica were 0.95 eV off, against 0.57. Six conduction edges by internal photoemission were from 0.4 eV too low to 1.4 eV too high. These figures are from before hydrogen was tethered to the anions in the melt. The channel's gap, which the barrier for electrons subtracts, is unchecked, as are the density, the permittivity and the bonds.", "properties": {}}, "known_limit": "Where our DFT code holds a lanthanide's 4f shell in the core, it uses pslibrary's PAW files with an added f projector. That projector was set by agreement with VASP, so a repeat in VASP isn't wholly independent.", "caveats": ["The barriers rest on the dipoles of the film's faces, which the potential and the assumed amount of hydrogen set, and the standard errors leave that out. The potential feels no long-range field, and nothing keeps a film unpolarised. So a stack's barriers are for the film's middle, between faces whose own can differ by 2 eV. An insulator that is grown on a sheet may meet it quite differently, and its screening of the sheet's gap isn't included.", "A stack has a gap if r²SCAN gives it over 0.3 eV at its one k-point. The others are averaged in, and the mean is unsound if they are the majority.", "The learned potential treated Ho as Y. DFT has Ho with its 4f shell in the core, so the edges leave out any 4f levels.", "By our own rule, a cell is partly crystallised if its cations' strongest Bragg peak is over half a perfect crystal's. Glassy ones have 0.15 to 0.4 of it, and some lie between.", "The hybrid's gaps of these glasses can miss those of real films by about 2 eV either way. Silica's is 9.9 eV against a measured 8.9 (Afanas'ev and Stesmans, 2000).", "The quick quench leaves defects in some films, such as molecules of water, or silicon with under four anions."], "this_stack": {"electron_barrier_ev": 2.117, "hole_barrier_ev": 1.692, "r2scan_gap_at_one_k_point_ev": 2.138}, "mean_of_all_stacks": {"electron_barrier_ev": 2.484, "hole_barrier_ev": 1.325, "percent_with_a_gap": 100.0}, "partly_crystallised": true, "strongest_bragg_peak_of_the_cations": 0.515, "closest_pair_across_without_hydrogen": {"atoms": "Se–O", "angstrom": 2.99}, "hydrogens_on_no_anion": 0, "quench_ps": 14.1, "structure_from_learned_potential": {"lattice_angstrom": [[11.424, 0.0, 0.0], [-5.712, 9.894, 0.0], [0.0, 0.0, 24.792]], "sites_fractional": [["W", 0.14, 0.6427, 0.066], ["Se", 0.8077, 0.3119, 0.9982], ["Se", 0.8033, 0.3072, 0.1326], ["W", 0.3026, 0.9722, 0.0631], ["Se", 0.9702, 0.644, 0.0015], ["Se", 0.9716, 0.6434, 0.1332], ["W", 0.1397, 0.1433, 0.0642], ["Se", 0.8061, 0.8101, 0.9978], ["Se", 0.8042, 0.8101, 0.1322], ["W", 0.3061, 0.4755, 0.0653], ["Se", 0.972, 0.1438, 0.998], ["Se", 0.9723, 0.1428, 0.131], ["W", 0.4717, 0.8098, 0.0641], ["Se", 0.1395, 0.4758, 0.9993], ["Se", 0.1401, 0.476, 0.1329], ["W", 0.4716, 0.3103, 0.0641], ["Se", 0.1366, 0.975, 0.9973], ["Se", 0.1407, 0.978, 0.1316], ["W", 0.6384, 0.6436, 0.0648], ["Se", 0.306, 0.31, 0.9968], ["Se", 0.3061, 0.3085, 0.1321], ["W", 0.8043, 0.9763, 0.0646], ["Se", 0.4712, 0.6424, 0.9978], ["Se", 0.4723, 0.6442, 0.1318], ["W", 0.6396, 0.1418, 0.0638], ["Se", 0.3027, 0.8056, 0.9966], ["Se", 0.3068, 0.8104, 0.1318], ["W", 0.8037, 0.4753, 0.0664], ["Se", 0.4719, 0.1426, 0.9967], ["Se", 0.4691, 0.1382, 0.1276], ["W", 0.9721, 0.8119, 0.066], ["Se", 0.6405, 0.4771, 0.998], ["Se", 0.6367, 0.4767, 0.1319], ["W", 0.9727, 0.3104, 0.0657], ["Se", 0.6388, 0.9755, 0.9966], ["Se", 0.6378, 0.976, 0.1315], ["O", 0.5397, 0.2679, 0.5018], ["O", 0.2603, 0.7142, 0.4359], ["O", 0.5383, 0.5424, 0.7727], ["O", 0.0572, 0.9572, 0.5821], ["Ho", 0.3111, 0.0284, 0.7604], ["Ho", 0.571, 0.7137, 0.3333], ["O", 0.2408, 0.9582, 0.8491], ["O", 0.3104, 0.2168, 0.5809], ["Ho", 0.5995, 0.1656, 0.69], ["O", 0.2538, 0.2144, 0.303], ["Ho", 0.2375, 0.5169, 0.4689], ["Ho", 0.945, 0.2021, 0.4897], ["Ge", 0.1422, 0.4309, 0.7916], ["Ho", 0.1592, 0.715, 0.8232], ["Ho", 0.7599, 0.6683, 0.251], ["O", 0.9632, 0.0179, 0.4891], ["Ho", 0.9871, 0.8277, 0.7188], ["O", 0.857, 0.6098, 0.7429], ["Ho", 0.8431, 0.9914, 0.8288], ["O", 0.9767, 0.7649, 0.4361], ["O", 0.4901, 0.5076, 0.6153], ["O", 0.5509, 0.5668, 0.8757], ["Ho", 0.4981, 0.2359, 0.4151], ["O", 0.2721, 0.4249, 0.8278], ["Ho", 0.833, 0.0415, 0.3153], ["Ho", 0.5058, 0.8426, 0.4311], ["O", 0.534, 0.8765, 0.5191], ["O", 0.9527, 0.041, 0.6789], ["O", 0.0152, 0.6356, 0.5375], ["O", 0.7472, 0.1087, 0.6589], ["Ho", 0.3421, 0.7657, 0.6948], ["O", 0.5438, 0.1387, 0.78], ["O", 0.0102, 0.1937, 0.5865], ["Ho", 0.1852, 0.2265, 0.389], ["O", 0.511, 0.8152, 0.7517], ["O", 0.0044, 0.4117, 0.4782], ["Ho", 0.1024, 0.9431, 0.3025], ["Ho", 0.6681, 0.012, 0.5844], ["O", 0.2741, 0.9663, 0.5236], ["O", 0.746, 0.1793, 0.5206], ["O", 0.6703, 0.4148, 0.8305], ["Ho", 0.9478, 0.2824, 0.6732], ["O", 0.8107, 0.3342, 0.7157], ["O", 0.2154, 0.8577, 0.3516], ["Ho", 0.4596, 0.3697, 0.8303], ["O", 0.0717, 0.5843, 0.903], ["O", 0.9494, 0.2067, 0.397], ["O", 0.9923, 0.9937, 0.8889], ["O", 0.3011, 0.9821, 0.2564], ["O", 0.9425, 0.7415, 0.2966], ["O", 0.3658, 0.7884, 0.8459], ["O", 0.7491, 0.0604, 0.769], ["O", 0.2392, 0.5921, 0.7607], ["O", 0.5453, 0.214, 0.3335], ["Ho", 0.1503, 0.1757, 0.7235], ["Ho", 0.2749, 0.9823, 0.6172], ["Ho", 0.8522, 0.5957, 0.3704], ["O", 0.1798, 0.4399, 0.372], ["O", 0.7419, 0.8354, 0.2811], ["O", 0.4137, 0.5207, 0.5156], ["Ho", 0.7756, 0.3105, 0.8029], ["Ho", 0.7257, 0.284, 0.2802], ["Ho", 0.4567, 0.4324, 0.6985], ["Ho", 0.8179, 0.4106, 0.5016], ["Ho", 0.8224, 0.5107, 0.6654], ["O", 0.1769, 0.2914, 0.4815], ["O", 0.7263, 0.4791, 0.298], ["O", 0.6561, 0.0693, 0.2874], ["Ho", 0.2653, 0.3836, 0.5841], ["Ho", 0.4855, 0.3652, 0.2971], ["O", 0.4291, 0.369, 0.3865], ["O", 0.0808, 0.0118, 0.7856], ["O", 0.5656, 0.29, 0.2285], ["O", 0.4023, 0.9778, 0.6908], ["O", 0.6459, 0.847, 0.8517], ["O", 0.7074, 0.7018, 0.5082], ["O", 0.7541, 0.4897, 0.5723], ["O", 0.426, 0.7917, 0.334], ["O", 0.2428, 0.3582, 0.6722], ["O", 0.7161, 0.4396, 0.4313], ["O", 0.4518, 0.6346, 0.4165], ["Ho", 0.2157, 0.6643, 0.3527], ["Ho", 0.1802, 0.1042, 0.5117], ["Ho", 0.5515, 0.6952, 0.5658], ["O", 0.809, 0.8332, 0.7629], ["O", 0.5333, 0.8169, 0.6379], ["O", 0.1741, 0.8068, 0.7464], ["O", 0.5416, 0.5641, 0.2723], ["Ge", 0.0763, 0.9345, 0.8498], ["Ho", 0.5575, 0.9698, 0.8215], ["O", 0.4637, 0.0161, 0.4226], ["Ho", 0.7565, 0.6363, 0.8092], ["Ho", 0.1965, 0.8709, 0.44], ["O", 0.0092, 0.4462, 0.822], ["O", 0.0112, 0.0588, 0.257], ["Ho", 0.8602, 0.8722, 0.4256], ["Ge", 0.0007, 0.3587, 0.3614], ["O", 0.5156, 0.1151, 0.5996], ["Ho", 0.451, 0.662, 0.8196], ["O", 0.7501, 0.148, 0.8663], ["O", 0.5917, 0.3544, 0.6705], ["O", 0.1876, 0.0222, 0.6872], ["O", 0.9859, 0.5051, 0.3628], ["Ge", 0.9586, 0.0239, 0.6078], ["Ho", 0.4506, 0.9927, 0.3188], ["Ge", 0.1095, 0.607, 0.5861], ["O", 0.9963, 0.4781, 0.6323], ["O", 0.3583, 0.2528, 0.7572], ["O", 0.2112, 0.7571, 0.623], ["Ho", 0.7052, 0.9093, 0.7061], ["O", 0.2172, 0.5499, 0.5618], ["O", 0.9757, 0.7561, 0.8416], ["O", 0.9217, 0.2845, 0.2997], ["O", 0.7871, 0.9069, 0.5934], ["O", 0.8987, 0.7232, 0.6421], ["O", 0.0093, 0.0128, 0.3641], ["O", 0.7076, 0.6691, 0.385], ["O", 0.2604, 0.1028, 0.43], ["Ho", 0.8873, 0.728, 0.5557], ["Ho", 0.4928, 0.0615, 0.5122], ["Ho", 0.5645, 0.5414, 0.4481], ["Ho", 0.5366, 0.339, 0.5828], ["O", 0.7005, 0.914, 0.3885], ["O", 0.0438, 0.2852, 0.7524], ["H", 0.1802, 0.1917, 0.2772], ["H", 0.5003, 0.2083, 0.2109], ["H", 0.9956, 0.0623, 0.2191], ["H", 0.3174, 0.0028, 0.2187], ["H", 0.0323, 0.5046, 0.8769], ["H", 0.5615, 0.5932, 0.913], ["H", 0.9976, 0.5921, 0.9178], ["H", 0.7509, 0.1651, 0.9045]]}, "structure_after_r2scan": {"lattice_angstrom": [[11.424, 0.0, 0.0], [-5.712, 9.894, 0.0], [0.0, 0.0, 24.792]], "sites_fractional": [["W", 0.0816, 0.6036, 0.0696], ["Se", 0.748, 0.2711, 0.0021], ["Se", 0.7477, 0.2699, 0.1368], ["W", 0.2464, 0.9356, 0.0686], ["Se", 0.9132, 0.6033, 0.0032], ["Se", 0.9132, 0.6039, 0.1371], ["W", 0.0811, 0.103, 0.0686], ["Se", 0.7488, 0.7717, 0.0013], ["Se", 0.7469, 0.7699, 0.1362], ["W", 0.2472, 0.4366, 0.0691], ["Se", 0.9142, 0.104, 0.0014], ["Se", 0.914, 0.1038, 0.1357], ["W", 0.4146, 0.7712, 0.0689], ["Se", 0.0815, 0.4379, 0.0018], ["Se", 0.0817, 0.4371, 0.137], ["W", 0.4141, 0.2714, 0.0687], ["Se", 0.0806, 0.9361, 0.001], ["Se", 0.0819, 0.9375, 0.1367], ["W", 0.5808, 0.6038, 0.0684], ["Se", 0.247, 0.2702, 0.0011], ["Se", 0.2474, 0.2698, 0.1365], ["W", 0.7465, 0.9372, 0.0688], ["Se", 0.4135, 0.6039, 0.0013], ["Se", 0.4145, 0.604, 0.1362], ["W", 0.5814, 0.103, 0.069], ["Se", 0.247, 0.7695, 0.0016], ["Se", 0.2485, 0.7711, 0.1368], ["W", 0.7458, 0.4366, 0.0697], ["Se", 0.4141, 0.1035, 0.0013], ["Se", 0.4134, 0.1035, 0.1344], ["W", 0.9148, 0.7715, 0.0692], ["Se", 0.581, 0.4369, 0.0013], ["Se", 0.5796, 0.4382, 0.1364], ["W", 0.9154, 0.2716, 0.0692], ["Se", 0.5808, 0.9372, 0.001], ["Se", 0.5805, 0.937, 0.1368], ["O", 0.5702, 0.2752, 0.5019], ["O", 0.276, 0.7248, 0.4361], ["O", 0.5546, 0.5534, 0.7671], ["O", 0.0729, 0.9655, 0.5819], ["Ho", 0.3299, 0.0382, 0.7586], ["Ho", 0.5853, 0.7275, 0.3339], ["O", 0.2532, 0.9614, 0.8458], ["O", 0.3272, 0.2267, 0.5769], ["Ho", 0.6149, 0.1721, 0.6867], ["O", 0.2706, 0.229, 0.3051], ["Ho", 0.2525, 0.5258, 0.4681], ["Ho", 0.9618, 0.2141, 0.489], ["Ge", 0.1653, 0.4485, 0.79], ["Ho", 0.1853, 0.728, 0.8207], ["Ho", 0.7732, 0.6818, 0.2549], ["O", 0.9746, 0.026, 0.4891], ["Ho", 0.0076, 0.8286, 0.7182], ["O", 0.872, 0.6108, 0.7421], ["Ho", 0.8716, 0.002, 0.8186], ["O", 0.9929, 0.7765, 0.4332], ["O", 0.5056, 0.5136, 0.6123], ["O", 0.5716, 0.5846, 0.871], ["Ho", 0.5094, 0.246, 0.4175], ["O", 0.2968, 0.4448, 0.8264], ["Ho", 0.8463, 0.0534, 0.3175], ["Ho", 0.5208, 0.8538, 0.43], ["O", 0.547, 0.8841, 0.5173], ["O", 0.9747, 0.0716, 0.6758], ["O", 0.0287, 0.6445, 0.5379], ["O", 0.7599, 0.1175, 0.6545], ["Ho", 0.3642, 0.7778, 0.6915], ["O", 0.5662, 0.1503, 0.7753], ["O", 0.0326, 0.2057, 0.5814], ["Ho", 0.2, 0.2388, 0.3898], ["O", 0.5362, 0.8295, 0.7459], ["O", 0.0167, 0.4214, 0.4765], ["Ho", 0.1182, 0.9565, 0.3073], ["Ho", 0.6863, 0.0179, 0.5806], ["O", 0.2877, 0.9761, 0.5225], ["O", 0.7623, 0.1855, 0.5197], ["O", 0.6831, 0.4283, 0.8266], ["Ho", 0.9597, 0.283, 0.6742], ["O", 0.8255, 0.3396, 0.7136], ["O", 0.2293, 0.8663, 0.3522], ["Ho", 0.475, 0.3887, 0.8258], ["O", 0.0646, 0.6161, 0.903], ["O", 0.9643, 0.2168, 0.3972], ["O", 0.0123, 0.0089, 0.8861], ["O", 0.3248, 0.0134, 0.2617], ["O", 0.9565, 0.7573, 0.2988], ["O", 0.3934, 0.8077, 0.84], ["O", 0.7755, 0.0693, 0.7608], ["O", 0.2653, 0.6081, 0.7576], ["O", 0.5634, 0.228, 0.3376], ["Ho", 0.1686, 0.1852, 0.7222], ["Ho", 0.288, 0.9882, 0.6159], ["Ho", 0.8674, 0.6075, 0.3707], ["O", 0.1932, 0.4512, 0.3734], ["O", 0.7545, 0.8493, 0.2815], ["O", 0.4277, 0.5288, 0.5137], ["Ho", 0.793, 0.3323, 0.7994], ["Ho", 0.7339, 0.2911, 0.2824], ["Ho", 0.474, 0.4368, 0.6947], ["Ho", 0.826, 0.4142, 0.5007], ["Ho", 0.8383, 0.514, 0.6635], ["O", 0.1913, 0.3004, 0.48], ["O", 0.7399, 0.4894, 0.2968], ["O", 0.6672, 0.0787, 0.2911], ["Ho", 0.2823, 0.3921, 0.5819], ["Ho", 0.5009, 0.3759, 0.3004], ["O", 0.4436, 0.3803, 0.3881], ["O", 0.0912, 0.0177, 0.7831], ["O", 0.5549, 0.268, 0.2328], ["O", 0.4163, 0.9857, 0.689], ["O", 0.6747, 0.8591, 0.843], ["O", 0.7223, 0.7102, 0.5085], ["O", 0.7691, 0.4968, 0.5718], ["O", 0.4411, 0.805, 0.3362], ["O", 0.2631, 0.363, 0.6697], ["O", 0.7296, 0.4543, 0.4312], ["O", 0.469, 0.6479, 0.4163], ["Ho", 0.2308, 0.6753, 0.3541], ["Ho", 0.1904, 0.1111, 0.5108], ["Ho", 0.564, 0.7001, 0.5636], ["O", 0.8285, 0.8399, 0.7548], ["O", 0.548, 0.8243, 0.6339], ["O", 0.1911, 0.8157, 0.7455], ["O", 0.5569, 0.5749, 0.275], ["Ge", 0.091, 0.9427, 0.8478], ["Ho", 0.5886, 0.9853, 0.8137], ["O", 0.473, 0.0239, 0.4224], ["Ho", 0.7705, 0.6486, 0.8046], ["Ho", 0.2116, 0.8799, 0.4402], ["O", 0.0393, 0.4755, 0.8206], ["O", 0.0262, 0.0693, 0.2604], ["Ho", 0.8752, 0.8822, 0.4255], ["Ge", 0.0136, 0.37, 0.3623], ["O", 0.5252, 0.1219, 0.5982], ["Ho", 0.4757, 0.6797, 0.8133], ["O", 0.7733, 0.1654, 0.8576], ["O", 0.6086, 0.3605, 0.6678], ["O", 0.2025, 0.0295, 0.6864], ["O", 0.0013, 0.5183, 0.3623], ["Ge", 0.9784, 0.0384, 0.6058], ["Ho", 0.4648, 0.0059, 0.323], ["Ge", 0.1235, 0.6127, 0.5854], ["O", 0.011, 0.4822, 0.6316], ["O", 0.3752, 0.2613, 0.7557], ["O", 0.2268, 0.7646, 0.6219], ["Ho", 0.7257, 0.9172, 0.6988], ["O", 0.2309, 0.5565, 0.5594], ["O", 0.9855, 0.7643, 0.8388], ["O", 0.9308, 0.2936, 0.3012], ["O", 0.805, 0.9176, 0.5961], ["O", 0.9155, 0.7276, 0.6421], ["O", 0.0239, 0.0252, 0.3665], ["O", 0.7227, 0.6811, 0.3833], ["O", 0.2749, 0.1136, 0.43], ["Ho", 0.9003, 0.7323, 0.5566], ["Ho", 0.5045, 0.0647, 0.5124], ["Ho", 0.5818, 0.5551, 0.4467], ["Ho", 0.5513, 0.3432, 0.5812], ["O", 0.7163, 0.9245, 0.3888], ["O", 0.0666, 0.2987, 0.7529], ["H", 0.1988, 0.2057, 0.2786], ["H", 0.4794, 0.1764, 0.2387], ["H", 0.0056, 0.0682, 0.2228], ["H", 0.3164, 0.0002, 0.2235], ["H", 0.0391, 0.534, 0.8806], ["H", 0.5977, 0.6271, 0.9057], ["H", 0.9952, 0.6403, 0.8965], ["H", 0.7783, 0.1793, 0.8961]]}, "definitions": "The barrier for holes is the channel's valence edge less the insulator's, and that for electrons is the insulator's conduction edge less the channel's. By our own rule, the glass's valence edge passes over one filled level for every 20 anions, which in oxides usually puts it 0.2 to 0.7 eV under the highest, and with nitrogen can put it further. Its conduction edge passes over up to as many empty levels that are spread over fewer than ten atoms.", "run_times": ["r²SCAN and HSE06 on the channel in our DFT code, 2 runs (3 to 12 atoms): 24 to 45 s each on 16 vCPUs (AMD EPYC, Intel Xeon).", "melt, quench and vibrations of the glass with PET-MAD, 6 runs (102 atoms): 1,863 to 2,447 s each on 4 vCPUs (AMD EPYC).", "r²SCAN relaxation of the glass in our DFT code, 6 runs (102 atoms): 233 to 535 s each on 16 vCPUs (AMD EPYC, Intel Xeon).", "levels of the glass in our DFT code, once with HSE06 and twice with dielectric-dependent PBE0, 6 runs (102 atoms): 219 to 376 s each on 16 vCPUs (AMD EPYC).", "melt and quench of the film with PET-MAD, 16 runs (132 atoms): 800 to 4,768 s each on 4 vCPUs (AMD EPYC, Intel Xeon).", "relaxation of the sheet on the film with PET-MAD and D3, 16 runs (168 atoms): 391 to 791 s each on 4 vCPUs (AMD EPYC).", "r²SCAN+rVV10 relaxation of the stack in our DFT code, 16 runs (168 atoms): 92 to 549 s each on 16 vCPUs (AMD EPYC, Intel Xeon)."]}